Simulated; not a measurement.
{"formula": "AgCu4(PO4)3", "space_group": "C2/c", "property": "magnetic ground state among collinear orders", "method": {"name": "r²SCAN", "program": "dft", "known_error": "On insulators without a U in our tests, it told rightly whether a magnet has a net moment or is an antiferromagnet in 124 of 135, missed measured ordered moments by 0.4 μB on average, and gave an order to 9 of 22 that really have none. Its competing phases and elements may have used any of our builds. Put on one zero, their energies agreed within 0.13 meV per atom in nine of ten, but about one magnetic run in fifty ended in another state."}, "notes": ["The moments are spins alone, and a site's is that within a sphere whose radius is about 0.4 of its atom's shortest bond.", "A label such as Cu1 counts that element's sites, in the structure's order.", "r²SCAN binds monovalent Cu in oxides too weakly against divalent Cu and the metal, by about 0.1 eV for each Cu atom in our test against measurement. So it makes Cu₂O unstable against CuO and Cu, though the real one is stable."], "caution": "Some of these results are doubtful; see the notes after them.", "structure": {"cell": {"a": 12.06, "b": 12.065, "c": 7.193, "beta": 120.03}, "sites": [["Ag", "4e", 0, 0.0166, 0.25], ["Cu", "4e", 0, 0.4941, 0.25], ["Cu", "4e", 0, 0.7377, 0.25], ["Cu", "8f", 0.2253, 0.1623, 0.6512], ["P", "4e", 0, 0.2778, 0.25], ["P", "8f", 0.2326, 0.1138, 0.1152], ["O", "8f", 0.047, 0.2076, 0.4512], ["O", "8f", 0.098, 0.3672, 0.2572], ["O", "8f", 0.1242, 0.389, 0.8371], ["O", "8f", 0.148, 0.1615, 0.8867], ["O", "8f", 0.1859, 0.0039, 0.6181], ["O", "8f", 0.2278, 0.1836, 0.2877]], "relaxed_in": "r²SCAN", "starting_structure": "a guess, made by putting other elements into another crystal's structure, and relaxing or resizing it with learned potentials"}, "values": {"magnetic_order": "antiferromagnetic", "kind_of_order_is_decided_in_this_method": true, "net_moment_μB_per_formula_unit": 0.0, "site_moments_μB": {"Cu1": [0.63, -0.63], "Cu2": [0.71, -0.71], "Cu3": [0.7, -0.7], "O1": [0.03, -0.03], "O4": [0.04, -0.04], "O5": [0.04, -0.04], "O6": [0.06, -0.06]}, "list_of_orders": [{"order": "the ground state's order (spins opposed in all of the Cu1–Cu2 pairs at 2.92 Å, none of the Cu3–Cu3 pairs at 3.30 Å, all of the Cu2–Cu3 pairs at 3.36 Å and all of the Cu1–Cu3 pairs at 3.56 Å)", "energy_meV_per_magnetic_atom": -31}, {"order": "spins opposed in all of the Cu1–Cu2 pairs at 2.92 Å, half of the Cu3–Cu3 pairs at 3.30 Å, all of the Cu2–Cu3 pairs at 3.36 Å and all of the Cu1–Cu3 pairs at 3.56 Å", "energy_meV_per_magnetic_atom": -30}, {"order": "spins opposed in all of the Cu1–Cu2 pairs at 2.92 Å, none of the Cu3–Cu3 pairs at 3.30 Å, none of the Cu2–Cu3 pairs at 3.36 Å and all of the Cu1–Cu3 pairs at 3.56 Å", "energy_meV_per_magnetic_atom": -29}, {"order": "parallel spins", "energy_meV_per_magnetic_atom": 0}]}, "ground_state": {"method": "r²SCAN", "program": "dft", "energy_above_hull_meV_per_atom": 10}, "notes_on_the_results": {"notes": ["By their coarse meshes of k-points, the list's energies can be several meV off.", "Spins are opposed in all of the Cu1–Cu2 pairs at 2.94 Å and in none of the Cu3–Cu3 pairs at 3.30 Å.", "This is the lowest state found from 60 collinear starts. The list's distances and energies, per Cu, are from rougher runs with fewer k-points, on the structure relaxed from parallel spins. With the two compared states relaxed and with the full k-points, this state lies 33 meV per Cu below parallel spins. The list leaves out further states, from −28 up.", "Without a U, the gap in r²SCAN of a compound with moments on an open d shell can be several times too narrow."]}}